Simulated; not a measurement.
{"formula": "La8Rh3Ir2", "space_group": "C2/m", "property": "relaxed structure and formation energy", "method": {"name": "r²SCAN", "program": "our DFT code", "known_error": "On alloys and other crystals with few anions or none in our tests, it missed measured formation enthalpies by 0.05 eV per atom and volumes by 1.5% on average. Its competing phases and elements may have used any of our builds. Put on one zero, their energies agreed within 0.13 meV per atom in nine of ten, but about one magnetic run in fifty ended in another state."}, "notes": ["A learned potential took the relaxation's first steps, and DFT finished it. No distortion of lower symmetry was looked for, except any that an order of spins or orbitals brings, so the crystal may be unstable against one.", "The values with spin–orbit coupling rest on a further run, with no atom moved and the spins started along c. All the others leave it out. In our tests on six compounds, our DFT code and VASP differed by 0.01 eV per atom on average in the coupling's effect on the formation energy.", "The hull is built from a list of measured and predicted phases of these elements, in the same method. Most of those were relaxed by a learned potential and then loosely by DFT, which in a few left the potential's cell as it was.", "In our tests the cohesive energies of 22 transition metals missed by 0.4 eV per atom on average, and a compound carries its elements' errors in proportion.", "The states at the Fermi level are averaged over about 0.1 eV.", "A label such as La1 counts that element's sites, in the structure's order.", "The formation energy is relative to double hcp La, fcc Rh and fcc Ir.", "Our list of phases has no other structure of this formula, so none was compared."], "caution": "Some of these results are doubtful; see the notes after them.", "structure": {"cell": {"a": 14.589, "b": 8.452, "c": 7.099, "beta": 110.18}, "sites": [["La", "4i", 0.1175, 0, 0.7436], ["La", "4i", 0.3765, 0, 0.2855], ["La", "8j", 0.1269, 0.2347, 0.2675], ["Rh", "2a", 0, 0, 0], ["Rh", "4h", 0, 0.2539, 0.5], ["Ir", "4i", 0.2553, 0, 0.5273]], "relaxed_in": "r²SCAN", "before_relaxation": {"source": "a calculated one from the Alexandria database", "space_group": "C2/m", "cell": {"a": 14.637, "b": 8.475, "c": 7.1, "beta": 110.26}, "sites": [["La", "4i", 0.1176, 0, 0.7428], ["La", "4i", 0.376, 0, 0.2829], ["La", "8j", 0.1269, 0.2353, 0.2665], ["Rh", "2a", 0, 0, 0], ["Rh", "4h", 0, 0.2543, 0.5], ["Ir", "4i", 0.2551, 0, 0.5251]]}}, "values": {"formation_energy_eV_per_atom": -0.689, "energy_above_hull_meV_per_atom": 23, "cohesive_energy_eV_per_atom": 5.46, "band_gap_eV": 0.0, "states_at_fermi_level_per_eV_per_atom": 0.72, "unenhanced_sommerfeld_coefficient_mJ_per_K2_per_mol_of_atoms": 1.69, "density_g_per_cm3": 7.29, "volume_Å3_per_atom": 31.6, "magnetic_order": "ferromagnetic", "kind_of_order_is_decided_in_this_method": false, "net_moment_μB_per_formula_unit": 0.43, "formation_energy_with_spin_orbit_eV_per_atom": -0.672, "band_gap_with_spin_orbit_eV": 0.0, "states_at_fermi_level_with_spin_orbit_per_eV_per_atom": 0.7, "dimensions_of_bonding": 3, "is_polar": false, "nearest_neighbours_Å": {"La–Rh": 2.83, "La–Ir": 2.86}, "neighbours": {"La1": "3 Rh (1 at 2.90 and 2 at 2.91 Å) and 1 Ir at 2.92 Å", "La2": "2 Rh at 2.83 Å and 1 Ir at 2.86 Å", "La3": "2 Rh at 2.88 and 2.92 Å and 2 Ir at 2.89 and 2.91 Å", "Rh1": "6 La (2 at 2.90 and 4 at 2.92 Å) [octahedron, angles 85 to 95°]", "Rh2": "6 La (2 at 2.83, 2 at 2.88 and 2 at 2.91 Å) [octahedron, angles 85 to 99°]", "Ir": "6 La at 2.86 to 2.92 Å [octahedron, angles 85 to 102°]"}, "shortest_distances_of_other_pairs_Å": {"La–La": 3.83}, "lowest_mixture_of_other_formulas": [{"formula": "La4Rh3", "space_group": "I-43d", "share_of_atoms": 0.538, "formation_energy_eV_per_atom": -0.736, "structure_is_from": "the Materials Project"}, {"formula": "La2Ir", "space_group": "Pnma", "share_of_atoms": 0.462, "formation_energy_eV_per_atom": -0.685, "structure_is_from": "Alexandria"}], "energy_above_that_mixture_meV_per_atom": 23}, "notes_on_the_results": {"notes": ["Its moments are too faint for the states to be ranked, so the kind of order isn't decided.", "DFT often gives a metal weak moments that the real one lacks, so this one's may not be real."]}, "run_times": {"relaxation_and_ground_state": ["The learned potential PET-MAD, first guess at the structure, which DFT may not use (13 atoms): 16 s on 4 vCPUs (AMD EPYC).", "Our DFT code, r²SCAN single point, 2 runs (13 atoms): 29 s (105 k-points, light settings) and 91 s (30 k-points, spin-polarised) on 4 vCPUs.", "Our DFT code, r²SCAN single point, 8 runs (13 atoms, spin-polarised): from 21 s to 74 s (both of those: 105 k-points, light settings) on 16 vCPUs (AMD EPYC), summing to 5.7 min.", "Our DFT code, r²SCAN relaxation (13 atoms, 105 k-points, spin-polarised, 6 steps): 1.8 min on 16 vCPUs (AMD EPYC).", "Our DFT code, r²SCAN single point with band energies (13 atoms, 216 k-points, bands at 150 k-points, spin-polarised): 2.2 min on 16 vCPUs (AMD EPYC).", "Our DFT code, r²SCAN single point with density of states (13 atoms, 48 k-points, 384-point k-mesh for the density of states, spin-polarised): 71 s on 16 vCPUs (AMD EPYC).", "Our DFT code, r²SCAN+SOC single point with density of states (13 atoms, 48 k-points, 384-point k-mesh for the density of states): 5.2 min on 16 vCPUs (AMD EPYC).", "Together these used 4.4 vCPU-hours."]}}